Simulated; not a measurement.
{"formula": "B4C", "space_group": "R-3m", "property": "relaxed structure and ground state", "method": {"name": "MS2", "program": "VASP 6.6.1", "in_general": "The crystal is relaxed with density functional theory in VASP, a plane-wave PAW code, using MS2, a meta-GGA functional, with spin. DFT starts from a learned potential's guess (PET-MAD or PET-OMat) where that lies near the starting structure, and from the starting structure too where the guess goes far. A few collinear magnetic orders are tried wherever a moment survives, and the relaxation keeps the starting symmetry unless such an order lowers it. All this is at 0 K, for perfectly ordered crystals, without zero-point energy, spin–orbit coupling, a Hubbard U or long-range dispersion forces. VASP gives the energies, forces and stresses, and our own optimiser moves the atoms and the cell, with the stress corrected for the finite cutoff. In our tests, runs on one structure settled in states up to 0.17 eV per atom apart, and volumes were up to 8% too small.", "caveats": ["This is the ideal B₁₂(CCC) structure that was first published. Real boron carbide has mostly B₁₁C icosahedra and C–B–C chains, and a model of that is calculated apart."]}, "values": {"volume_Å3_per_atom": 7.31, "density_g_per_cm3": 2.51, "formation_energy_eV_per_atom": -0.039, "band_gap_eV": 1.98, "least_direct_gap_eV": 1.99, "magnetic_order": "none"}, "structure": {"cell": {"a": 5.609, "c": 12.074}, "sites": [["B", "18h", 0.1081, 0.8919, 0.3861], ["B", "18h", 0.1658, 0.8342, 0.1406], ["C", "3a", 0, 0, 0], ["C", "6c", 0, 0, 0.1102]], "relaxed_in": "MS2", "starting_structure": "a calculated one from the Materials Project", "before_relaxation": {"space_group": "R-3m", "cell": {"a": 5.634, "c": 12.077}, "sites": [["B", "18h", 0.108, 0.892, 0.3861], ["B", "18h", 0.1659, 0.8341, 0.1405], ["C", "3a", 0, 0, 0], ["C", "6c", 0, 0, 0.1099]]}}, "notes_on_the_results": {"notes": ["Relaxed B₄C: space group R-3m, 15 atoms in the primitive cell, 7.31 Å³ per atom, 2.51 g/cm³", "Neighbours: B1 has 6 B at 1.71 to 1.82 Å. B2 has 1 C at 1.65 Å and 5 B (2 at 1.75, 2 at 1.78 and 1 at 1.79 Å). C1 has 2 C at 1.33 Å (180° apart). C2 has 1 C at 1.33 Å and 3 B at 1.65 Å.", "Formation energy: −0.039 eV per atom, from α-rhombohedral B (space group R-3m) and graphite (space group P6_3/mmc).", "Magnetism: no moments survive from a start with parallel spins.", "Band gap (MS2): 1.98 eV, indirect, from a point near k = (0.33, 0, 0.29) to the zone-boundary point k = (0.5, 0, 0.5). At their nearest, the two edges' k-points lie 0.24 Å⁻¹ apart. The least direct gap is 1.99 eV, at the zone-boundary point k = (0.5, 0, 0.5). Here k is in the reciprocal axes of the conventional cell."]}, "run_times": {"this_calculation": ["The learned potential PET-MAD, first guess at the structure, which DFT may not use (15 atoms): 11 s on 4 vCPUs (AMD EPYC).", "VASP, MS2 single point, 2 runs (15 atoms): 44 s (50 k-points, spin-polarised, light settings) and 59 s (243 k-points) on 4 vCPUs (Intel Xeon).", "The learned potential PET-OMat, finite-difference Hessian to precondition DFT's relaxation (15 atoms): 10 s on 4 vCPUs (AMD EPYC).", "VASP, MS2 relaxation (15 atoms, 50 k-points, 3 steps): 89 s on 4 vCPUs (Intel Xeon).", "VASP, MS2 single point with band energies (15 atoms, 80 k-points, bands at 98 k-points): 3.7 min on 4 vCPUs (Intel Xeon).", "Together these used 29 vCPU-minutes."]}}